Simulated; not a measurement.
{"formula": "RbAu2SbSe4", "space_group": "I222", "property": "relaxed structure and formation energy", "method": {"name": "r²SCAN+rVV10", "program": "our DFT code"}, "notes": ["A learned potential took the relaxation's first steps, and DFT finished it. No distortion of lower symmetry was looked for, except any that an order of spins or orbitals brings, so the crystal may be unstable against one.", "The values with spin–orbit coupling rest on a further run, with no atom moved. All the others leave it out. In our tests on six compounds, our DFT code and VASP differed by 0.01 eV per atom on average in the coupling's effect on the formation energy.", "The hull is built from a list of measured and predicted phases of these elements, in the same method. Most of those were relaxed by a learned potential and then loosely by DFT, which in a few left the potential's cell as it was.", "In our tests the cohesive energies of 22 transition metals missed by 0.4 eV per atom on average, and a compound carries its elements' errors in proportion.", "The formation energy is relative to bcc Rb, fcc Au, rhombohedral Sb and trigonal Se.", "Our list of phases has no other structure of this formula, so none was compared.", "Without spin–orbit coupling, a narrow gap in r²SCAN+rVV10 of a compound of Sb, Te, Hg or Tl can be too wide as well as too narrow."], "values": {"formation_energy_eV_per_atom": -0.391, "energy_above_hull_meV_per_atom": 63, "cohesive_energy_eV_per_atom": 3.15, "band_gap_eV": 0.77, "gap_is_direct": true, "least_direct_gap_eV": 0.77, "density_g_per_cm3": 6.21, "volume_Å3_per_atom": 30.65, "magnetic_order": "none", "formation_energy_with_spin_orbit_eV_per_atom": -0.378, "band_gap_with_spin_orbit_eV": 0.75, "least_direct_gap_with_spin_orbit_eV": 0.75, "dimensions_of_bonding": 3, "is_polar": false, "nearest_neighbours_Å": {"Au–Se": 2.43, "Sb–Se": 2.52, "Rb–Se": 3.59}, "neighbours": {"Rb": "8 Se (4 at 3.59 and 4 at 3.61 Å)", "Au": "4 Se (2 at 2.43 and 2 at 3.35 Å, the nearest two 178° apart) and 1 Au at 3.02 Å [AuSe₄, with angles of 81, 99, 129 and 178°; 2 more Se at 3.85 Å]", "Sb": "4 Se at 2.52 Å [SbSe₄ tetrahedron]", "Se": "2 Au at 2.43 and 3.35 Å, 1 Sb at 2.52 Å and 2 Rb at 3.59 and 3.61 Å"}, "shortest_distances_of_other_pairs_Å": {"Au–Sb": 3.65}, "lowest_mixture_of_other_formulas": [{"formula": "AuSe", "space_group": "C2/m", "share_of_atoms": 0.5, "formation_energy_eV_per_atom": -0.088, "structure_is_from": "the Materials Project"}, {"formula": "RbSbSe2", "space_group": "P-1", "share_of_atoms": 0.5, "formation_energy_eV_per_atom": -0.819, "structure_is_from": "the Materials Project"}], "energy_above_that_mixture_meV_per_atom": 63}, "structure": {"cell": {"a": 6.656, "b": 8.327, "c": 8.848}, "sites": [["Rb", "2a", 0, 0, 0], ["Au", "4j", 0, 0.5, 0.1707], ["Sb", "2c", 0, 0, 0.5], ["Se", "8k", 0.211, 0.1787, 0.333]], "relaxed_in": "r²SCAN+rVV10", "before_relaxation": {"source": "a calculated one from the Alexandria database", "space_group": "I222", "cell": {"a": 6.732, "b": 8.629, "c": 9.311}, "sites": [["Rb", "2a", 0, 0, 0], ["Au", "4j", 0, 0.5, 0.1663], ["Sb", "2c", 0, 0, 0.5], ["Se", "8k", 0.2101, 0.1726, 0.3361]]}}, "notes_on_the_results": {"notes": ["Through its 4 Se, Au shares corners with 4 Au (Au–Se–Au 145°) and 4 Sb. Through its 4 Se, Sb shares corners with 8 Au. That count leaves out Rb.", "No moments survive from a start with parallel spins.", "The band gap is direct, at the zone-boundary point k = (0, 0, 1). Here k is in the reciprocal axes of the conventional cell."], "on_the_method": {"known_error": "On compounds with a large volume per atom in our tests, it missed measured formation enthalpies by 0.06 eV per atom and volumes by 1.7% on average. Its competing phases and elements may have used any of our builds. Put on one zero, their energies agreed within 0.13 meV per atom in nine of ten, but about one magnetic run in fifty ended in another state."}}, "run_times": {"relaxation_and_ground_state": ["The learned potential PET-MAD, first guess at the structure, which DFT may not use (8 atoms): 12 s on 4 vCPUs (AMD EPYC).", "Our DFT code, r²SCAN+rVV10 single point, 3 runs (8 atoms): from 14 s (45 k-points) to 34 s (192 k-points) on 4 vCPUs (Intel Xeon), summing to 75 s.", "Our DFT code, r²SCAN+rVV10 relaxation (8 atoms, 45 k-points, 6 steps): 32 s on 4 vCPUs (Intel Xeon).", "Our DFT code, r²SCAN+rVV10 single point with band energies (8 atoms, 96 k-points, bands at 107 k-points): 7 s on 16 vCPUs (AMD EPYC).", "Our DFT code, r²SCAN+rVV10 single point with band energies (8 atoms, 96 k-points, bands at 4 k-points): 20 s on 4 vCPUs (Intel Xeon).", "Our DFT code, r²SCAN+rVV10+SOC single point with band energies (8 atoms, 45 k-points, bands at 9 k-points): 13 s on 16 vCPUs (Intel Xeon).", "Together these used 15 vCPU-minutes."]}}